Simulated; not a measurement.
{"formula": "BiMnCr2O8", "space_group": "Cmmm", "property": "plasma frequency and Fermi velocity", "method": {"name": "r²SCAN+U (U = 1.7 eV on Mn and 1 eV on Cr)", "program": "The DFT code and BoltzTraP2 26.3.1", "known_error": "In our tests on 28 metals, its plasma frequencies missed the measured ones by 13% in the median and were mostly too high, most of all in the magnets Fe and FeSn, at 1.7 and 2.6 times the measured."}, "notes": ["BoltzTraP2 interpolated the bands from 666 irreducible k-points. The sums over the Fermi surface are at 300 K, without spin–orbit coupling. The plasma frequency is Drude's, unscreened. All electrons are taken to have one mean free path λ, which isn't calculated. Correlations that make electrons heavier are left out.", "These figures depend on the U, and this method can leave a real Mott insulator metallic.", "These are the figures of the magnetic order that is given, and can change much with that order.", "The remaining notes are on the crystal's structure and ground state.", "r²SCAN+U can choose the wrong magnetic order, or give one to a crystal that really has none."], "caution": "Some of these results are doubtful; see the notes after them.", "values": {"plasma_frequency_eV": 1.0, "rms_fermi_velocity_1e5_m_per_s": 1.62, "resistivity_times_mean_free_path_1e-16_ohm_m2": 86.3, "lowest_plasma_frequency_eV": 0.49, "highest_plasma_frequency_eV": 1.39, "resistivity_times_mean_free_path_along_best_axis_1e-16_ohm_m2": 46.6, "resistivity_times_mean_free_path_along_worst_axis_1e-16_ohm_m2": 270, "spin_polarisation_of_current_percent": 100}, "structure": {"cell": {"a": 6.413, "b": 6.442, "c": 6.115}, "sites": [["Bi", "2a", 0, 0, 0], ["Mn", "2d", 0, 0, 0.5], ["Cr", "4l", 0, 0.5, 0.2642], ["O", "4g", 0.32, 0, 0], ["O", "4h", 0.3021, 0, 0.5], ["O", "8n", 0, 0.1985, 0.2732]], "relaxed_in": "r²SCAN+U (U = 1.7 eV on Mn and 1 eV on Cr)", "starting_structure": "a calculated one from the Alexandria database"}, "ground_state": {"method": "r²SCAN+U", "program": "dft", "energy_above_hull_meV_per_atom": 100, "magnetic_order": "ferrimagnetic"}, "notes_on_the_results": {"notes": ["The plasma frequency is 1.39 eV along b, 0.93 along c and 0.49 along a, with a root mean square of 1.00.", "The resistivity times λ is 46.6 × 10⁻¹⁶ Ω m² along b, 104 along c and 270 along a, with a harmonic mean of 86.3.", "The mean plasma frequency is 1.00 eV for the majority spin and 0.00 eV for the minority spin, which add in squares. In these sums the two spins have 0.15 and 0.00 states per eV and atom. With one relaxation time, the current's spin polarisation is 100%, in favour of the majority spin.", "In this method it has few carriers, whose number rests on a slight overlap of the bands, so these figures are only rough.", "The remaining notes are on the crystal's structure and ground state.", "The crystal comes out as a metal with its U, which suits insulators: a U favours moments, and an order of charges or orbitals that would open a gap can be missed."]}, "run_times": {"this_property": ["r²SCAN+U single point with band energies, 5 runs (12 atoms, 768 k-points, spin-polarised): from 15 s (bands at 111 k-points) to 36 s (bands at 320 k-points) on 16 vCPUs, summing to 1.9 min.", "BoltzTraP2, band interpolation and Boltzmann transport, 3 runs (12 atoms, 4 bands): from 3 s (111 irreducible k-points) to 5 s (666 irreducible k-points) on 4 vCPUs (AMD EPYC), summing to 11 s.", "Together these used 32 vCPU-minutes."]}}